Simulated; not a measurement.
{"formula": "Zn3MnS4", "space_group": "Pmn2_1", "property": "electric field gradients and quadrupole couplings", "method": {"name": "r²SCAN", "program": "dft", "known_error": "In our tests on 74 crystals, none a known magnet or with a U, 83 quadrupole couplings lay typically 10% from the measured ones, but small ones can be far off, and in four salts with nearly degenerate d orbitals Fe's Mössbauer splittings were mostly 1.6 to 3 times too large."}, "notes": ["The gradients are for atoms at rest. Vzz is the tensor's principal value of largest size. A coupling is the size of eQVzz/h, for the isotope's tabulated quadrupole moment Q (Stone, IAEA, INDC(NDS)-0833, 2021). A site's number counts its element's sites in the structure's order.", "The gradients are those of the magnetic state, whose order, uneven filling of the orbitals or slight distortion can give a site a gradient or an asymmetry that the structure's symmetry forbids. Where it makes a site's atoms differ, the largest is given. An NQR line leaves out the hyperfine field of that order, which would split it.", "The remaining notes are on the crystal's structure and ground state.", "r²SCAN can choose the wrong magnetic order, or give one to a crystal that really has none."], "caution": "Some of these results are doubtful; see the notes after them.", "values": {"sites": {"Zn1": {"Vzz_1e21_V_per_m2": -1.06, "asymmetry": 0.85, "isotope": "67Zn", "quadrupole_coupling_size_MHz": 3.12, "highest_NQR_line_MHz": 0.846}, "Zn2": {"Vzz_1e21_V_per_m2": 0.8, "asymmetry": 0.45, "isotope": "67Zn", "quadrupole_coupling_size_MHz": 2.37, "highest_NQR_line_MHz": 0.687}, "Mn": {"Vzz_1e21_V_per_m2": 5.42, "asymmetry": 0.02, "Vzz_axis": "along c (towards a neighbouring S)", "isotope": "55Mn", "quadrupole_coupling_size_MHz": 43.3, "highest_NQR_line_MHz": 13.0}, "S1": {"Vzz_1e21_V_per_m2": -3.77, "asymmetry": 0.16, "isotope": "33S", "quadrupole_coupling_size_MHz": 6.33, "highest_NQR_line_MHz": 3.18}, "S2": {"Vzz_1e21_V_per_m2": -4.57, "asymmetry": 0.0, "isotope": "33S", "quadrupole_coupling_size_MHz": 7.67, "highest_NQR_line_MHz": 3.84}, "S3": {"Vzz_1e21_V_per_m2": -3.72, "asymmetry": 0.03, "isotope": "33S", "quadrupole_coupling_size_MHz": 6.25, "highest_NQR_line_MHz": 3.12}}}, "structure": {"cell": {"a": 7.827, "b": 6.771, "c": 6.309}, "sites": [["Zn", "2a", 0, 0.1745, 0], ["Zn", "4b", 0.2466, 0.3374, 0.5005], ["Mn", "2a", 0, 0.8361, 0.3416], ["S", "2a", 0, 0.1873, 0.3742], ["S", "2a", 0, 0.8364, 0.924], ["S", "4b", 0.2381, 0.3409, 0.8743]], "relaxed_in": "r²SCAN", "starting_structure": "a calculated one from the Alexandria database"}, "ground_state": {"method": "r²SCAN", "program": "dft", "energy_above_hull_meV_per_atom": 78, "magnetic_order": "antiferromagnetic"}, "notes_on_the_results": {"notes": ["Among the atoms of Mn, Vzz lies along 2 different directions.", "By Löwdin's projections, Mn's d orbitals hold 5.36 electrons, and dxy + dx²−y² − (dxz + dyz)/2 − dz² is +0.03, with z along the axis of Vzz. These counts move charge from anions to cations, so they compare only between sites with like neighbours, and to about 0.03 electron. A positive imbalance makes Vzz more positive, but uneven p orbitals, which aren't counted, often outweigh it.", "Where the asymmetry is near 1, Vzz's sign and axis say little.", "The remaining notes are on the crystal's structure and ground state.", "Another structure of this formula, one from the Materials Project in space group P3m1, lies 67 meV per atom below the crystal.", "Without a U, the gap in r²SCAN of a compound with moments on an open d shell can be several times too narrow."]}, "run_times": {"this_property": ["r²SCAN single point with electric field gradients (32 atoms, 54 k-points, spin-polarised): 66 s on 16 vCPUs (AMD EPYC).", "r²SCAN single point (32 atoms, 54 k-points, spin-polarised): 2.5 min on 16 vCPUs (Intel Xeon).", "Together these used 57 vCPU-minutes."]}}